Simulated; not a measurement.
{"formula": "NiPtZn3Sn2", "space_group": "P6_3/mmc", "property": "dilute substitutional solute", "of": {"solute": "Al"}, "method": {"name": "r²SCAN supercell, relaxed in a fixed cell and corrected for its strain", "program": "dft", "known_error": "In pure non-magnetic metals, plain r²SCAN missed 22 measured heats of solution by 0.13 eV on average and up to 0.5, 32 changes of volume by 0.6 Å³ and up to 3.8, with transition metals' the worst, and 18 bindings with a vacancy by 0.07 eV and up to 0.2, and all three heats at saturation were 0.3 to 0.7 eV too high; no compound was checked."}, "notes": ["One atom of Al took the place of one of Sn or Zn or Pt or Ni in a supercell of 98 atoms that repeats every 11.2 Å, and the atoms were relaxed in the fixed cell. Each of five unlike sites was calculated.", "An element's sites are numbered in the order in which the structure lists them.", "The values leave out spin–orbit coupling."], "structure": {"cell": {"a": 4.224, "c": 15.436}, "sites": [["Ni", "2c", "1/3", "2/3", 0.25], ["Pt", "2a", 0, 0, 0], ["Zn", "2d", "1/3", "2/3", 0.75], ["Zn", "4e", 0, 0, 0.1716], ["Sn", "4f", "1/3", "2/3", 0.0797]], "relaxed_in": "r²SCAN", "starting_structure": "a calculated one, made by putting other elements into a structure from the Materials Project or the Crystallography Open Database and relaxing it with the learned potential PET-OMat"}, "values": {"replaces": "Sn", "heat_of_solution_from_its_element_eV": -0.53, "chemical_potential_of_the_replaced_atom_for_that_heat_from_its_element_eV": -0.09, "heat_of_solution_at_saturation_eV": 0.4, "change_of_volume_Å3_per_solute_atom": -6.9}, "ground_state": {"method": "r²SCAN", "program": "dft", "energy_above_hull_meV_per_atom": 7, "magnetic_order": "none"}, "notes_on_the_results": {"notes": ["Its heat of solution on Sn is −0.53 eV, counted from fcc Al (space group Fm-3m), so dissolving it gives off heat. That is for the growth of the host that favours the solute most, with a chemical potential, counted from the element at 0 K, of −0.09 eV for Sn, in equilibrium with solid Ni₂Zn₃Sn₂ (structure by analogy), solid Ni₁₆Zn₅₃ from the Materials Project and solid NiZn from the Materials Project. The heat would be −0.47 eV on Zn1, −0.46 eV on Zn2, 0.62 eV on Pt and 0.66 eV on Ni, in the growth that favours each. So those differences needn't be site preferences. The Al prefers the site of Sn to that of Zn1 by 0.07 eV where the host is grown poorest in Sn, the site of Sn to that of Zn1 by 0.08 eV where it is poorest in Zn, and the site of Sn to that of Zn1 by 0.03 eV where it is poorest in Pt or Ni. At saturation the heat on Sn is 0.40 eV, with chemical potentials, counted from the elements at 0 K, of −0.84 eV for Al and 0.00 eV for Sn, in equilibrium with elemental Sn, solid Ni₂Zn₃Sn₂ (structure by analogy), solid NiAl from the Materials Project and solid Ni₁₆Zn₅₃ from the Materials Project. That heat depends on how stable solid Ni₂Zn₃Sn₂ really is, for which only a predicted structure was used. The higher the heat at saturation, the less dissolves.", "With the Al on Sn, relaxing moves the nearest atoms: 1 Ni by 0.10 Å inwards; 3 Pt by 0.07 Å inwards; 3 Zn by 0.14 Å inwards. The Al ends 0.10 Å off the site, and as nearest neighbours has 3 Pt at 2.61 Å, 1 Ni at 2.63 Å and 3 Zn at 2.73 Å. By the cell's stress and the host's bulk modulus, each atom of Al would shrink the crystal by 6.9 Å³, or 41% of a mean atom's volume. This state has no moments, and no run started with one on the solute.", "On Zn1 the Al would change the volume by +0.6 Å³, and has 3 Ni at 2.38 Å and 6 Zn at 2.75 Å. On Zn2 it would change the volume by +1.0 Å³, and has 4 Zn at 2.46 to 2.76 Å, 1 Pt at 2.58 Å, 3 Ni at 2.65 Å and 3 Sn at 2.87 Å. On Pt it would change the volume by +5.2 Å³, and has 2 Zn at 2.64 Å and 6 Sn at 2.81 Å. On Ni it would change the volume by +11.2 Å³, and has 9 Zn at 2.55 to 2.79 Å and 2 Sn at 2.79 Å.", "No site between the atoms was calculated. Each cell was relaxed again after the Al had been pushed 0.3 Å off its place, so that no symmetry could hold it. That gained no more than 0.02 eV. A lower form may still have been missed. Zero-point motion and the entropy of vibrations are left out."]}, "run_times": {"this_property": ["Choice of a supercell: 2 s on 16 vCPUs (AMD EPYC).", "r²SCAN single point, 13 runs: from 11 s (14 atoms, 756 k-points) to 8.9 min (98 atoms, 108 k-points) on 16 vCPUs, summing to 49 min.", "r²SCAN relaxation in a fixed cell, 15 runs (98 atoms, 18 k-points): from 90 s (4 steps) to 7.3 min (6 steps) on 16 vCPUs (Intel Xeon), summing to 59 min.", "Together these used 29 vCPU-hours.", "Its runs, timed or not, include those on the perfect crystal, but not any shared ones behind its elements' energies and its competing phases."]}}